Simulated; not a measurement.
{"material": "amorphous Cu₅₉Zr₄₁", "nominal_atomic_percent": {"Cu": 59.0, "Zr": 41.0}, "how_its_cells_were_made": "The learned potential PET-MAD-S 1.6 cooled 6 melts of about 100 atoms (starting temperature 1800 to 1900 K) at 14 to 15 K/ps, with its pressure corrected to DFT's, to 45% of their starting temperature, and then to 300 K in a few ps. VASP, in r²SCAN at one k-point, without spin, then relaxed each glass's atoms and volume at 0 K. So fast a quench leaves more disorder than a real glass has, and the composition may really crystallise or unmix.", "cell": "Number 5 of 6. One cell's values scatter about the glass's.", "atoms_in_the_cell": {"Cu": 58, "Zr": 40}, "structure": {"method": "A learned potential's quench, relaxed in r²SCAN by VASP.", "cubic_cell_side_angstrom": 11.692, "positions_angstrom": {"Cu": [[8.86, 11.24, 5.89], [6.6, 1.81, 11.35], [3.64, 7.93, 2.85], [10.13, 3.78, 10.73], [2.86, 11.06, 1.07], [2.97, 9.02, 9.08], [7.89, 4.19, 0.12], [1.65, 8.88, 1.62], [6.87, 6.78, 8.37], [9.62, 6.18, 0.04], [10.88, 0.87, 5.93], [1.31, 4.21, 7.41], [7.91, 9.13, 6.4], [2.25, 8.39, 6.25], [1.47, 9.66, 10.93], [5.67, 7.05, 3.97], [5.48, 4.62, 8.88], [5.34, 3.92, 11.18], [5.26, 5.95, 6.79], [4.92, 11.35, 11.27], [4.68, 9.99, 2.42], [9.26, 10.84, 0.32], [7.47, 4.74, 7.28], [4.29, 0.57, 3.05], [1.49, 4.2, 4.87], [1.92, 1.2, 2.52], [3.97, 6.03, 10.89], [1.22, 7.8, 4.0], [4.27, 1.31, 5.98], [2.42, 6.55, 1.35], [2.39, 1.76, 7.93], [8.6, 5.47, 9.58], [9.59, 9.97, 7.98], [2.88, 4.3, 0.78], [6.04, 8.08, 1.69], [5.03, 7.82, 9.41], [10.34, 1.15, 10.53], [7.07, 9.17, 8.66], [4.74, 10.78, 5.06], [10.37, 4.28, 1.53], [6.23, 2.59, 6.96], [10.91, 10.63, 10.07], [8.8, 3.33, 3.59], [0.17, 11.61, 3.83], [1.28, 4.58, 2.53], [11.29, 9.41, 2.93], [6.6, 9.32, 11.16], [1.73, 7.21, 10.75], [9.11, 5.17, 5.42], [11.2, 8.63, 0.04], [11.14, 3.48, 5.9], [5.0, 10.38, 9.09], [10.9, 5.09, 3.89], [9.88, 4.42, 7.74], [7.29, 6.88, 5.69], [0.31, 11.53, 7.96], [9.51, 0.66, 8.12], [0.61, 5.2, 0.09]], "Zr": [[3.3, 6.11, 4.83], [3.88, 1.88, 0.63], [0.34, 8.64, 8.56], [5.05, 5.5, 1.86], [6.74, 11.35, 1.48], [6.32, 4.44, 4.75], [0.63, 2.59, 0.28], [3.93, 8.82, 11.68], [9.61, 7.84, 4.43], [8.14, 5.86, 2.6], [0.08, 11.29, 1.05], [1.61, 1.59, 5.47], [7.72, 11.5, 9.96], [5.09, 8.57, 6.66], [6.54, 1.08, 4.38], [6.59, 2.94, 2.11], [2.62, 3.66, 9.92], [2.41, 10.28, 3.9], [7.95, 2.85, 9.26], [0.2, 6.31, 6.23], [3.76, 3.16, 3.54], [11.49, 2.45, 8.59], [2.86, 6.52, 8.17], [2.87, 10.91, 7.24], [11.33, 2.44, 3.31], [4.89, 1.51, 9.19], [9.35, 7.16, 7.48], [3.77, 3.73, 6.79], [11.39, 6.87, 2.0], [6.7, 6.51, 11.14], [11.54, 9.83, 5.79], [9.21, 1.81, 1.07], [9.25, 11.35, 3.38], [6.88, 9.44, 4.03], [9.11, 8.44, 10.18], [8.78, 2.37, 6.14], [8.72, 8.65, 1.6], [2.06, 0.4, 10.23], [6.57, 11.53, 7.11], [11.43, 5.85, 9.41]]}}, "density": {"method": "The volume that VASP's r²SCAN gave after the learned potential's quench.", "known_error": "Against 31 measured amorphous metals it was 3% high on average, and its root-mean-square error in a change was 9%.", "g_per_cm3": 7.62}, "resistivity": {"method": "Calculated by the Kubo–Greenwood formula, in r²SCAN without spin, by our plane-wave PAW DFT code, at 500 eV on a shifted 3×3×3 mesh. The formula's delta function is broadened to a half-width of 0.1 eV at 1/e of its height. The conductivity is averaged over the axes. The structure is VASP's relaxed one, with no thermal motion, so the temperature enters only by the Fermi function. Spin–orbit coupling, localisation beyond the cell, and a real sample's impurities, voids and surfaces are left out.", "known_error": "It narrowly missed our bar on 93 measured amorphous metals with under 40% of Mn, Fe and Co. It was about 10% low on average, and the root-mean-square error of the logarithm was 26% (32% among films), against 53% for one constant. By a split made afterwards, the 71 that are based on transition metals give 21% against 28%, with 83% of clearly different pairs in the right order, where our bar is 85%. All ten that measure over 300 µΩ cm came out at 0.4 to 0.7 of that. Only one of the 93 held nitrogen, and none was a boride or phosphide of an early transition metal.", "at_300_k_microohm_cm": 168.0, "at_other_broadenings_microohm_cm": {"0.05 eV": 178.0, "0.2 eV": 165.0, "0.4 eV": 161.0}, "notes_on_the_results": {"cautions": ["Among the checked alloys that were calculated at 100 to 200 µΩ cm, one constant did as well as this method (22%), so a small difference from another such alloy may not be real."]}}, "density_of_states": {"method": "Our sums over the same levels, in r²SCAN without spin, by our plane-wave PAW DFT code, each broadened by exp(−x²/s²) with s = 0.15 eV, and counting both spins.", "known_error": "It wasn't checked against measurements. A measured Sommerfeld coefficient is larger than the bare one, by the electrons' coupling to vibrations and spins.", "at_the_fermi_level_per_ev_and_atom": 0.73}, "run_times": ["r²SCAN ground state and Kubo–Greenwood sums in our DFT code (98 atoms): 316 s on 16 vCPUs (AMD EPYC)."]}